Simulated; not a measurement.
{"formula": "Y6Si2BiSe3", "space_group": "C2/m", "property": "plasma frequency and Fermi velocity", "method": {"name": "r²SCAN+rVV10", "program": "The DFT code and BoltzTraP2 26.3.1", "known_error": "In our tests on 28 metals, its plasma frequencies missed the measured ones by 13% in the median and were mostly too high, most of all in the magnets Fe and FeSn, at 1.7 and 2.6 times the measured."}, "notes": ["BoltzTraP2 interpolated the bands from 205 irreducible k-points. The sums over the Fermi surface are at 300 K, without spin–orbit coupling. The plasma frequency is Drude's, unscreened. All electrons are taken to have one mean free path λ, which isn't calculated. Correlations that make electrons heavier are left out."], "values": {"plasma_frequency_eV": 3.01, "rms_fermi_velocity_1e5_m_per_s": 6.83, "resistivity_times_mean_free_path_1e-16_ohm_m2": 38.2, "lowest_plasma_frequency_eV": 2.61, "highest_plasma_frequency_eV": 3.37, "resistivity_times_mean_free_path_along_best_axis_1e-16_ohm_m2": 31.9, "resistivity_times_mean_free_path_along_worst_axis_1e-16_ohm_m2": 48.8}, "structure": {"cell": {"a": 18.154, "b": 4.159, "c": 8.356, "beta": 102.87}, "sites": [["Y", "4i", 0.1713, 0, 0.5765], ["Y", "4i", 0.1722, 0, 0.1026], ["Y", "4i", 0.4926, 0, 0.7358], ["Si", "4i", 0.3326, 0, 0.6642], ["Bi", "2a", 0, 0, 0], ["Se", "2c", 0, 0, 0.5], ["Se", "4i", 0.336, 0, 0.1658]], "relaxed_in": "r²SCAN+rVV10", "starting_structure": "a calculated one from the Alexandria database"}, "ground_state": {"method": "r²SCAN+rVV10", "program": "dft", "energy_above_hull_meV_per_atom": 44, "magnetic_order": "none"}, "notes_on_the_results": {"notes": ["The plasma frequency is 3.37 eV along b, 3.00 at 6° from the normal to the ab plane and 2.61 at 6° from a, with a root mean square of 3.01. On their own k-mesh, these sums have 0.19 states per eV and atom at the Fermi level.", "The resistivity times λ is 31.9 × 10⁻¹⁶ Ω m² along b, 37.5 at 11° from the normal to the ab plane and 48.8 at 11° from a, with a harmonic mean of 38.2."]}, "run_times": {"this_property": ["r²SCAN+rVV10 single point with band energies, 3 runs (12 atoms, 160 k-points): from 14 s (bands at 80 k-points) to 24 s (bands at 320 k-points) on 16 vCPUs (AMD EPYC), summing to 52 s.", "BoltzTraP2, band interpolation and Boltzmann transport, 2 runs (12 atoms): 3 s (3 bands, 80 irreducible k-points) and 4 s (5 bands, 205 irreducible k-points) on 4 vCPUs (AMD EPYC).", "Together these used 14 vCPU-minutes."]}}